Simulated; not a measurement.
{"property": "core-level binding energies and their shifts (XPS)", "surface": "bare Cu(111)", "species": "SF4 (sulfur tetrafluoride), adsorbed whole. Its S is bonded to 1 Cu of the surface.", "structure_from": "r²SCAN+rVV10 in our DFT code relaxed it, after a search with a learned potential. It's the lowest structure found in which the adsorbate stays whole, and its reactions, which may lead lower, weren't searched for. In that functional it lies at -0.45 eV from the clean slab and the free adsorbate.", "series": ["Core levels after adsorption of fluorinating gases on bare Cu(111), changing the gas", "Core levels after adsorption of compounds of S on bare Cu(111), changing the ligands", "Core levels after adsorption of the compounds MF4 on bare Cu(111), changing the central atom M", "Core levels after adsorption of SF4 on the close-packed faces of bare metals, changing the metal", "Core levels after adsorption of SF4 on the metals, nitrides and oxides that meet in selective deposition, changing the surface"], "slab": "The slab was cut from the bulk crystal, with 4 atomic layers. The lowest 2 are held at the bulk's places. Here its cell has 64 Cu, S and 4 F in all, on 0.88 nm², which makes 1.14 of the added species per nm².", "definition": "A binding energy is the energy that takes one electron out of that atom's core shell, with the other electrons relaxed and the nuclei held, as in the main line of an X-ray photoelectron spectrum (XPS). It counts from the Fermi level. For a shift from a gas, the clean face's work function is added. A shift is this line less the other, so that a positive one is a higher binding energy. Its initial-state part is the change in the depth of the shell's Kohn–Sham level without a hole, and its final-state part is the rest, which is negative where the hole is better screened. Satellites, multiplets and vibrations are left out.", "method": "Plane-wave PAW DFT in VASP 6.6.1, in r²SCAN, RPBE and PBEsol, all on that one structure, with a cutoff of 450 eV, real-space projectors, Gaussian smearing of 0.15 eV, a shifted 4×4 mesh, and the Coulomb kernel cut off across the vacuum. The PAW files are Cu, S_GW and F. Each energy is the difference of two self-consistent total energies, with and without the hole (ΔSCF). The hole is spherical and has no spin, and the rest of the core is frozen. The runs have no spin. The electron goes to the Fermi level. Our own classical correction, for a charge and its mirror image with the calculated dipole, takes out the repulsion of the hole's periodic images. Charges are Bader's, from critic2, and count the hole's own. They're only a rough guide to a shift, since a hole makes its atom's basin swell, and the border between two atoms of one element moves easily. So a species' gain of Bader electrons overstates what the hole draws from the slab, most of all where its atom is bonded to the surface. A bond here is a distance within about 0.4 Å of the sum of two covalent radii.", "scale": "The calculation gives only differences, so each functional is made to match one measured line of each element, which no shift depends on: S 2p3/2 at 170.2 eV in H2S gas (as given by Jolly, 1980); F 1s at 694.31 eV in HF gas (as given by Beach, 1985); Cu 2p3/2 at 932.7 eV from the Fermi level in copper (as given by the X-Ray Data Booklet).", "known_errors": "Our lab check was on faces of metals, clean and with atoms or small molecules. r²SCAN missed 19 measured shifts of the substrate's own top atoms by 0.07 eV on average, or 20% of their mean size (RPBE by 0.06 eV and PBEsol by 0.06 eV), and by 0.1 at most, and had the right sign in 15 of the 15 of 0.2 eV or more. It missed 34 binding energies by 0.20 eV on average, or 0.05% (RPBE by 0.26 eV and PBEsol by 0.27 eV), and by 0.7 at most. In a change of those from one species or surface to another it missed by 0.29 eV, or 23% of the changes' mean size. That met our own marks. It had no case like this one, with such a species on this sort of substrate, so these values' errors may be larger. On the molecules by which we chose the PAW files, r²SCAN's shifts differed on average from those of all-electron PySCF, whose whole core relaxes, by 0.29 eV for S (6%; 6 molecules; 0.05 eV in the final-state part alone), 0.03 eV for F (3%; 8 molecules; 0.01 eV in the final-state part alone) and 0.09 eV for Cu (16%; 3 molecules; 0.10 eV in the final-state part alone). In tests on Al, Cu or Ru, a line moved by 0.02 eV on average and 0.07 at most with the holes twice as far apart, at the same coverage (6 holes, in PBEsol); by 0.01 eV on average and 0.02 at most with a finer k-mesh (6 holes, in PBEsol); by 0.04 eV on average and 0.14 at most with a cutoff of 600 eV and exact projectors (6 holes, in r²SCAN). At the top of a tall species the holes' distance moved one by 0.11 eV. No thicker slab of a metal was tested. No shift of a surface species from a free molecule was checked against measurements, and such a one also has the error of the face's vacuum level. The lines are for this coverage, and include the field of the species in the other cells. In three PBEsol tests outside metals, a quarter of the coverage moved a line by 0.14 to 0.37 eV, or 14 to 27% of the species' change to the vacuum level. A line also depends on its structure: bonds 0.02 Å shorter moved one molecule's Hf 4f by 0.22 eV.", "substrate": {"about": "Its own lines are of a hole in a supercell of 64 atoms of the bulk crystal, at the slab's calculated lattice. The scales' crystals have lattices of their own, so even a pure metal's line can differ a little from the one that sets its scale.", "binding_energy_eV": {"Cu 2p3/2": {"r²SCAN": 932.8, "RPBE": 932.81, "PBEsol": 932.81}}, "clean_face's_work_function_eV": {"r²SCAN": 4.85, "RPBE": 4.61, "PBEsol": 4.92}, "work_function_with_the_species_in_r²SCAN_eV": 4.96}, "lines": [{"line": "S 2p3/2", "atom": "S1", "which_is": "S in SF4, bonded to 4 F, and to Cu of the surface", "atoms_like_it_with_itself": 1, "bond_lengths_ang": {"F": [1.57, 1.57, 1.68, 1.69], "surface Cu": [2.29]}, "height_over_the_clean_face's_outermost_heavy_atom_ang": 2.3, "binding_energy_eV": {"r²SCAN": 167.87, "RPBE": 167.68, "PBEsol": 167.68}, "shifts": [{"from": "free SF4's S bonded to 4 F", "eV": {"r²SCAN": -4.68, "RPBE": -4.71, "PBEsol": -4.45}, "initial-state_part_in_r²SCAN_eV": 0.22, "final-state_part_in_r²SCAN_eV": -4.9}], "in_r²SCAN": {"bader_charge_without_and_with_the_hole_e": [2.38, 1.61], "species'_gain_of_bader_electrons_with_the_hole": 1.08, "correction_for_the_hole's_images_already_included_eV": 0.0}}, {"line": "F 1s", "atom": "F2", "which_is": "F in SF4, bonded to S", "atoms_like_it_with_itself": 2, "bond_lengths_ang": {"S": [1.69]}, "height_over_the_clean_face's_outermost_heavy_atom_ang": 2.4, "binding_energy_eV": {"r²SCAN": 685.01, "RPBE": 684.9, "PBEsol": 684.94}, "shifts": [{"from": "free SF4's F bonded to S (the mean of 2 such atoms, at 692.80 eV in r²SCAN)", "eV": {"r²SCAN": -2.94, "RPBE": -3.11, "PBEsol": -2.95}, "initial-state_part_in_r²SCAN_eV": 0.28, "final-state_part_in_r²SCAN_eV": -3.22}], "in_r²SCAN": {"bader_charge_without_and_with_the_hole_e": [-0.66, -0.01], "species'_gain_of_bader_electrons_with_the_hole": 0.6, "range_of_the_like_atoms'_initial-state_shifts_from_this_one_eV": [0.0, 0.07], "correction_for_the_hole's_images_already_included_eV": -0.03}}, {"line": "F 1s", "atom": "F3", "which_is": "F in SF4, bonded to S", "atoms_like_it_with_itself": 2, "bond_lengths_ang": {"S": [1.57]}, "height_over_the_clean_face's_outermost_heavy_atom_ang": 3.4, "binding_energy_eV": {"r²SCAN": 686.51, "RPBE": 686.38, "PBEsol": 686.44}, "shifts": [{"from": "free SF4's F bonded to S (the mean of 2 such atoms, at 695.08 eV in r²SCAN)", "eV": {"r²SCAN": -3.71, "RPBE": -3.8, "PBEsol": -3.6}, "initial-state_part_in_r²SCAN_eV": -0.17, "final-state_part_in_r²SCAN_eV": -3.54}], "in_r²SCAN": {"bader_charge_without_and_with_the_hole_e": [-0.66, 0.01], "species'_gain_of_bader_electrons_with_the_hole": 0.85, "correction_for_the_hole's_images_already_included_eV": -0.05}}, {"line": "Cu 2p3/2", "atom": "Cu4", "which_is": "surface Cu bonded to 9 Cu, and to S of the species", "atoms_like_it_with_itself": 1, "bond_lengths_ang": {"Cu": "2.52 to 2.54", "species S": [2.29]}, "height_over_the_clean_face's_outermost_heavy_atom_ang": 0.0, "binding_energy_eV": {"r²SCAN": 933.02, "RPBE": 933.01, "PBEsol": 933.01}, "shifts": [{"from": "the substrate's own line", "eV": {"r²SCAN": 0.21, "RPBE": 0.2, "PBEsol": 0.2}, "initial-state_part_in_r²SCAN_eV": 0.32, "final-state_part_in_r²SCAN_eV": -0.11}], "in_r²SCAN": {"bader_charge_without_and_with_the_hole_e": [0.04, 0.52], "correction_for_the_hole's_images_already_included_eV": 0.0}}], "agreement_of_the_functionals": {"shifts_whose_sign_they_agree_on": 4, "shifts_whose_sign_they_disagree_on": 0, "their_mean_span": "0.16 eV, or 6% of the shifts' mean size"}, "clean_face's_top_atoms'_binding_energies_in_r²SCAN_eV": ["Cu bonded to 9 Cu, 0.0 Å deep: 932.48", "Cu bonded to 12 Cu, 2.0 Å deep: 932.77"], "structure": {"about": "In Å, with z along the outward normal. The atoms with lines are numbered, and the rest of the species and the slab's nearest atoms follow.", "cell_ang": [[10.07, 0.0, 0.0], [-5.035, 8.721, 0.0], [0.0, 0.0, 20.0]], "atoms": ["S1 0.00 0.00 0.00", "F2 1.69 -0.07 0.09", "F3 0.07 1.18 1.03", "Cu4 -0.04 -0.01 -2.29", "F -0.03 -1.18 1.03", "F -1.67 0.07 0.15", "Cu -1.28 0.71 -4.36", "Cu -0.03 -1.46 -4.37", "Cu 1.23 0.71 -4.36", "Cu -1.30 -2.21 -2.36", "Cu -1.29 2.19 -2.37", "Cu 1.23 -2.21 -2.37", "Cu 2.51 -0.01 -2.34", "Cu 1.22 2.19 -2.37", "Cu -2.58 -0.01 -2.35", "Cu -2.54 -1.47 -4.38", "Cu -0.02 2.89 -4.39", "Cu 2.49 -1.47 -4.38"]}, "run_times": ["the ground state of a slab in VASP, in PBEsol and then RPBE and then r²SCAN (69 atoms): 1,240 s on 16 vCPUs (AMD EPYC).", "a core hole of a slab in VASP, in PBEsol and then RPBE and then r²SCAN, 4 runs (69 atoms): 1,472 to 1,944 s each on 16 vCPUs (AMD EPYC, Intel Xeon)."]}